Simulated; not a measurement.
{"formula": "Zr2Fe21B6", "space_group": "Fm-3m", "property": "relaxed structure and formation energy", "method": {"name": "r²SCAN", "program": "dft", "known_error": "On magnetic metals in our tests, it missed measured formation enthalpies by 0.08 eV per atom and volumes by 2% on average. Its competing phases and elements may have used any of our builds. Put on one zero, their energies agreed within 0.13 meV per atom in nine of ten, but about one magnetic run in fifty ended in another state."}, "notes": ["A learned potential took the relaxation's first steps, and DFT finished it. No distortion of lower symmetry was looked for, except any that an order of spins or orbitals brings, so the crystal may be unstable against one.", "The hull is built from a list of measured and predicted phases of these elements, in the same method. Most of those were relaxed by a learned potential and then loosely by DFT, which in a few left the potential's cell as it was.", "In our tests the cohesive energies of 22 transition metals missed by 0.4 eV per atom on average, and a compound carries its elements' errors in proportion.", "The states at the Fermi level are averaged over about 0.1 eV.", "A label such as Fe1 counts that element's sites, in the structure's order.", "The formation energy is relative to ω-Zr (lower in r²SCAN than its usual form), ferromagnetic bcc Fe and α-rhombohedral B.", "Our list of phases has no other structure of this formula, so none was compared.", "r²SCAN puts the magnetic metals Cr, Fe and Co too low in energy beside many of their compounds, so one that has been made can seem unstable, most of all where that element is among its competing phases. In our tests, the formation energies of CoSb, Co₂P, Zr₂Co, HfCo₂, FeGe, FeSi and Cr₃Si lay about 0.1 to 0.2 eV per atom above measured ones, but those of Pt's alloys with Cr or Fe (CrPt₃, FePt, FePt₃ and Fe₃Pt) lay about as far below.", "r²SCAN can give a metal moments that are too large, or that the real one lacks, and can choose the wrong order."], "structure": {"cell": {"a": 10.825}, "sites": [["Zr", "8c", 0.25, 0.25, 0.25], ["Fe", "4a", 0, 0, 0], ["Fe", "32f", 0.3874, 0.3874, 0.3874], ["Fe", "48h", 0, 0.1721, 0.1721], ["B", "24e", 0.2717, 0, 0]], "relaxed_in": "r²SCAN", "before_relaxation": {"source": "a calculated one from the Alexandria database", "space_group": "Fm-3m", "cell": {"a": 10.75}, "sites": [["Zr", "8c", 0.25, 0.25, 0.25], ["Fe", "4a", 0, 0, 0], ["Fe", "32f", 0.3867, 0.3867, 0.3867], ["Fe", "48h", 0, 0.1706, 0.1706], ["B", "24e", 0.2725, 0, 0]]}}, "values": {"formation_energy_eV_per_atom": -0.179, "energy_above_hull_meV_per_atom": 91, "cohesive_energy_eV_per_atom": 5.23, "band_gap_eV": 0.0, "states_at_fermi_level_per_eV_per_atom": 0.52, "unenhanced_sommerfeld_coefficient_mJ_per_K2_per_mol_of_atoms": 1.22, "density_g_per_cm3": 7.44, "volume_Å3_per_atom": 10.94, "magnetic_order": "ferrimagnetic", "kind_of_order_is_decided_in_this_method": true, "net_moment_μB_per_formula_unit": 49.18, "dimensions_of_bonding": 3, "is_polar": false, "nearest_neighbours_Å": {"Fe–B": 2.13, "Fe–Fe": 2.38, "Zr–Fe": 2.58}, "neighbours": {"Zr": "16 Fe (4 at 2.58 and 12 at 2.96 Å)", "Fe1": "12 Fe at 2.64 Å", "Fe2": "3 B at 2.13 Å, 9 Fe (3 at 2.44 and 6 at 2.71 Å) and 1 Zr at 2.58 Å", "Fe3": "2 B at 2.15 Å (150° apart), 10 Fe (1 at 2.38, 5 at 2.64 and 4 at 2.71 Å) and 2 Zr at 2.96 Å", "B": "8 Fe (4 at 2.13 and 4 at 2.15 Å) [BFe₈ square antiprism]"}, "lowest_mixture_of_other_formulas": [{"formula": "Fe", "share_of_atoms": 0.586}, {"formula": "Fe2B", "space_group": "I4/mcm", "share_of_atoms": 0.207, "formation_energy_eV_per_atom": -0.243, "structure_is_from": "the Materials Project"}, {"formula": "ZrB2", "space_group": "P6/mmm", "share_of_atoms": 0.207, "formation_energy_eV_per_atom": -1.063, "structure_is_from": "the Materials Project"}], "energy_above_that_mixture_meV_per_atom": 91}, "run_times": {"relaxation_and_ground_state": ["The learned potential PET-OMat, first guess at the structure, which DFT may not use (29 atoms): 13 s on 4 vCPUs (AMD EPYC).", "r²SCAN single point (29 atoms, 3×3×3 k-mesh, spin-polarised): 53 s on 4 vCPUs (Intel Xeon).", "r²SCAN single point, 2 runs (29 atoms, 5×5×5 k-mesh, spin-polarised, light settings): 17 to 35 s each on 16 vCPUs (Intel Xeon).", "r²SCAN relaxation, 3 runs (spin-polarised): from 34 s (29 atoms, 5×5×5 k-mesh, 5 steps) to 85 s (58 atoms, 64 k-points, 6 steps) on 16 vCPUs (Intel Xeon), summing to 2.7 min.", "r²SCAN single point (29 atoms, 5×5×5 k-mesh, light settings): 21 s on 4 vCPUs (Intel Xeon).", "r²SCAN single point, 18 runs (spin-polarised): from 9 s to 10 min (both of those: 29 atoms, 5×5×5 k-mesh, light settings) on 16 vCPUs (Intel Xeon), summing to 20 min.", "r²SCAN single point with band energies (29 atoms, 7×7×7 k-mesh, bands at 47 k-points, spin-polarised): 33 s on 16 vCPUs (Intel Xeon).", "Together these used 6.6 vCPU-hours."]}}